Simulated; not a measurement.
{"formula": "CrGePO", "space_group": "P4/nmm", "property": "Bader charges", "method": {"name": "r²SCAN, with Bader's analysis of the density", "program": "our DFT code", "known_error": "In our tests on over 100 crystals, our DFT code's and VASP's mean charges of an element differed by 0.01 e in the median, and by about 0.3 e at most, in perchlorates, where our DFT code's match a calculation with all the electrons."}, "notes": ["A Bader charge is not an oxidation state: in a salt it's usually smaller, and in an alloy it also counts how the atoms share the space.", "Our own script averages the atoms' charges, and gives any maximum of the density on a bond between two like atoms of a non-metal or metalloid to those atoms.", "Electrons between the atoms, as in an electride, count as an atom's unless the density has a maximum there.", "The remaining notes are on the crystal's structure and ground state.", "r²SCAN can give a metal moments that are too large, or that the real one lacks, and can choose the wrong order."], "caution": "The crystal's structure or ground state is in some doubt; see the notes after the results.", "structure": {"origin_choice": 2, "cell": {"a": 4.115, "c": 8.16}, "sites": [["Cr", "2c", 0.25, 0.25, 0.5248], ["Ge", "2a", 0.75, 0.25, 0], ["P", "2c", 0.25, 0.25, 0.8459], ["O", "2b", 0.75, 0.25, 0.5]], "relaxed_in": "r²SCAN", "starting_structure": "a calculated one from the Open Quantum Materials Database"}, "values": {"mean_charges_e": {"Cr": 1.45, "Ge": 0.52, "P": -0.62, "O": -1.35}, "mean_basin_volumes_Å3": {"Cr": 12.6, "Ge": 17.7, "P": 23.9, "O": 14.8}}, "ground_state": {"method": "r²SCAN", "program": "our DFT code", "energy_above_hull_meV_per_atom": 459, "magnetic_order": "antiferromagnetic"}, "notes_on_the_results": {"notes": ["The remaining notes are on the crystal's structure and ground state.", "The crystal's relaxation moved far from the starting structure.", "In its magnetic order, a distortion strains the crystal by up to 0.3%, which is averaged out in the structure that is given."]}, "run_times": {"this_property": ["Our DFT code, r²SCAN single point with Bader charges (32 atoms, 144 k-points, spin-polarised): 1.8 min on 16 vCPUs (AMD EPYC)."]}}